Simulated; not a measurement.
{"formula": "K4BiH", "space_group": "Cmcm", "property": "effective masses", "method": {"name": "r²SCAN+rVV10 without spin–orbit coupling or phonons, as the bare bands' conductivity masses, averaged over each edge's carriers at 300 K", "program": "The DFT code and BoltzTraP2 26.3.1", "known_error": "Without spin–orbit coupling, masses in compounds of Tl, Pb, Bi, Po or At can be far off, and in our tests on two lead chalcogenides were about four times the measured ones or more."}, "notes": ["A carrier's mass is the harmonic mean over directions.", "The distance to the next band is the least at one k-point, among the states within 0.1 eV of the edge.", "Spin–orbit coupling on its heavy atoms can change the masses markedly.", "Coordinates of k are in the reciprocal axes of the conventional cell.", "The remaining notes are on the crystal's structure and ground state.", "Without spin–orbit coupling, the gap in r²SCAN+rVV10 of a compound of Pb, Bi or Po can be far wider than the real one, as it is in PbTe and Bi₂Te₃.", "With spin–orbit coupling a gap in r²SCAN+rVV10 is usually too narrow, so it needn't be nearer the real one than the gap without."], "structure": {"cell": {"a": 5.888, "b": 18.529, "c": 7.576}, "sites": [["K", "4a", 0, 0, 0], ["K", "4c", 0, 0.425, 0.25], ["K", "8f", 0, 0.1919, 0.0053], ["Bi", "4c", 0, 0.6268, 0.25], ["H", "4c", 0, 0.9039, 0.25]], "relaxed_in": "r²SCAN+rVV10", "starting_structure": "a calculated one from the Alexandria database"}, "values": {"electron_mass_mₑ": 0.46, "electron_masses_by_direction_mₑ": {"along c": 0.35, "along b": 0.41, "along a": 0.77}, "electron_density_of_states_mass_mₑ": 0.7, "effective_density_of_conduction_states_at_300_K_per_cm3": 1.5e+19, "conduction_bottom_at": "Γ", "distance_to_the_next_conduction_band_eV": 0.16, "hole_mass_mₑ": 1.5, "hole_masses_by_direction_mₑ": {"along a": 0.56, "along c": 9.4, "along b": 12}, "hole_density_of_states_mass_mₑ": 2.9, "effective_density_of_valence_states_at_300_K_per_cm3": 1.2e+20, "valence_top_at": "zone-boundary point k = (0, 1, 0)", "distance_to_the_next_valence_band_eV": 0.0}, "ground_state": {"method": "r²SCAN+rVV10", "program": "dft", "energy_above_hull_meV_per_atom": 17, "magnetic_order": "none"}, "run_times": {"this_property": ["r²SCAN+rVV10 single point with band energies, 6 runs (12 atoms, 24 k-points): from 10 s (bands at 34 k-points) to 24 s (bands at 320 k-points) on 16 vCPUs (Intel Xeon), summing to 1.7 min.", "BoltzTraP2, band interpolation and Boltzmann transport (12 atoms, 6 bands, 471 irreducible k-points): 15 s on 4 vCPUs (AMD EPYC).", "Together these used 28 vCPU-minutes."]}}